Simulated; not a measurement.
{"material": "amorphous As₅₀In₁₀Ge₈Se₃₂", "nominal_atomic_percent": {"As": 50.0, "Ge": 8.0, "In": 10.0, "Se": 32.0}, "how_its_cells_were_made": "A learned potential (a NEP) cooled 6 melts of about 100 atoms (starting temperature 1200 K) at 0.7 K/ps, under 0.3 GPa, and another, PET-MAD, annealed them. VASP, in r²SCAN+rVV10 without spin, then relaxed each glass's atoms and volume at 0 K. The melts were cooled under a load, which was chosen to bring six trial glasses near their measured densities. So fast a quench leaves more disorder than a real glass has, and the composition may really crystallise or unmix.", "cells": 6, "density": {"method": "The volume that VASP's r²SCAN+rVV10 gave after the learned potential's quench.", "known_error": "It was about 4% under the measured density in 32 chalcogenide glasses and films.", "g_per_cm3": 4.95}, "thermal_conductivity": {"method": "Calculated by the harmonic theory of Allen and Feldman, in r²SCAN+rVV10 without spin, by our plane-wave PAW DFT code. That relaxed each cell's atoms again at its volume, to 0.003 eV/Å, and found its force constants by perturbation theory, at 300 eV and Γ. They were interpolated to 4×4×4 wavevectors, with the long-ranged forces of the Born charges. A mode's diffusivity sums its couplings to the others by the heat flux, and we gave that sum's delta function a Gaussian's standard deviation of 0.43 to 0.45 meV, which is four spacings of the lower half of the modes. The modes have Bose–Einstein statistics, and the structure is frozen at every temperature. Anharmonicity, the long free paths of sound waves, any electrons' heat and a film's interfaces are left out.", "known_error": "It usually reads low, and it failed its check on changes. For about 35 chalcogenide glasses and films at room temperature, it gave a median of about 0.75 of the measured value, and 0.6 to 1.15 for eight in ten. Most bulk selenides read about 0.7, as did Ge₂Sb₂Te₅, the best-measured film, while one laboratory's films and two Te-rich glasses mostly read high. It followed the changes among bulk Ge–Ga–Se glasses, but among like tellurides it did worse than assuming none. Other temperatures are unchecked, and many such glasses soften or crystallise below 600 K.", "numerical_tests": "In tests on about ten chalcogenide cells, another k-point moved the value at 300 K by up to 4%, and the recommended 500 eV by about 1% at most. Leaving out the Born charges' forces lowered it by 2 to 6%. VASP's force constants, with our own sum, gave 7% more in one cell. Twice the atoms moved GeSe₂'s by −1 ± 3%.", "cautions": ["Some of these results are doubtful; see the notes after them."], "at_300_k_w_per_m_k": 0.176, "its_standard_error_over_the_cells": 0.003, "by_cell_at_300_k_w_per_m_k": {"1": 0.184, "2": 0.173, "3": 0.178, "4": 0.176, "5": 0.163, "6": 0.184}, "thermal_diffusivity_at_300_k_mm2_per_s": 0.12, "by_temperature_w_per_m_k": {"100 K": 0.158, "150 K": 0.168, "200 K": 0.173, "250 K": 0.175, "300 K": 0.176, "400 K": 0.178, "500 K": 0.178, "600 K": 0.179}, "notes_on_the_results": {"cautions": ["In cell 5, some interpolated modes away from Γ are imaginary, and are left out."]}}, "minimum_thermal_conductivity": {"method": "Cahill and Pohl's formula, for comparison, with the speeds of sound from Voigt's averages of VASP's r²SCAN+rVV10 elastic constants. For those a learned potential proposed how the ions follow a strain.", "known_error": "It reads high. For about 35 chalcogenides, the value at 300 K was a median 1.3 times the measured one, and 1.1 to 2.1 for eight in ten. Such cells' Young's moduli average about 14% under the measured ones, so the speeds are probably a little low.", "longitudinal_and_transverse_speeds_km_per_s": [2.76, 1.51], "at_300_k_w_per_m_k": 0.35, "at_high_temperature_w_per_m_k": 0.36}, "thermodynamics": {"method": "Our harmonic sums over the same r²SCAN+rVV10 modes of our DFT code, at constant volume.", "known_error": "They weren't checked against measurements. They leave out anharmonicity, expansion, the glass transition and the configurational entropy.", "heat_capacity_j_per_g_k": {"100 K": 0.215, "150 K": 0.259, "200 K": 0.279, "250 K": 0.29, "300 K": 0.296, "400 K": 0.303, "500 K": 0.306, "600 K": 0.308}, "vibrational_entropy_at_300_k_j_per_k_and_mole_of_atoms": 39.7, "zero_point_energy_mev_per_atom": 26.9}, "vibrations": {"method": "Our sums over the same harmonic r²SCAN+rVV10 modes and Allen–Feldman diffusivities of our DFT code, with the cells pooled. A participation ratio is 1 where all atoms share a mode's energy equally.", "known_error": "They weren't checked against measurements. In four cells of various glasses, VASP's wavenumbers agreed within about 5 cm⁻¹ (root mean square). So small a cell describes the lowest band poorly, and overstates a localised mode's participation ratio.", "columns": ["per cent of the modes", "their mean diffusivity in mm²/s", "per cent of the conductivity at 300 K", "their mean participation ratio at Γ", "per cent of the infrared intensity at Γ, by the Born charges of every cell"], "by_wavenumber_per_cm": {"0 to 20": [1.3, 0.653, 7.4, 0.22, 0.2], "20 to 40": [6.7, 0.339, 19.8, 0.46, 1.4], "40 to 60": [10.0, 0.247, 21.5, 0.46, 3.1], "60 to 80": [10.6, 0.193, 17.7, 0.47, 4.5], "80 to 100": [9.5, 0.151, 12.3, 0.46, 5.0], "100 to 120": [8.2, 0.105, 7.4, 0.41, 5.0], "120 to 140": [5.7, 0.065, 3.1, 0.27, 5.1], "140 to 160": [3.9, 0.032, 1.0, 0.15, 6.3], "160 to 180": [4.6, 0.028, 1.1, 0.13, 9.5], "180 to 200": [6.2, 0.033, 1.7, 0.18, 13.9], "200 to 220": [8.2, 0.033, 2.2, 0.2, 12.4], "220 to 240": [10.4, 0.03, 2.4, 0.22, 12.2], "240 to 260": [8.1, 0.025, 1.6, 0.16, 9.8], "260 to 280": [5.1, 0.017, 0.6, 0.09, 8.5], "280 to 300": [1.4, 0.005, 0.1, 0.04, 3.0], "300 to 320": [0.1, 0.001, 0.0, 0.03, 0.3]}}, "dielectric_response": {"method": "Perturbation theory in r²SCAN+rVV10 by our DFT code, on one shifted k-point, with the ions' part from the harmonic modes at Γ. One soft mode can dominate that part in a cell, so these are medians over every cell.", "known_error": "These weren't checked against measurements, and defect levels in a quenched cell's gap can inflate them. In 99 chalcogenide cells the electronic constant was a median 6% above that of a method in VASP, and the static one 9%. In every cell, the program warned that the k-points may be too few for this response.", "electronic_dielectric_constant": 11.7, "static_dielectric_constant": 18.0, "mean_born_charges_e": {"As": 0.22, "Ge": 2.14, "In": 3.11, "Se": -1.83}}, "run_times": ["r²SCAN+rVV10 relaxation, perturbation theory with a field and Allen–Feldman sums in our DFT code, 6 runs (100 atoms): 584 to 1,296 s each on 16 vCPUs (AMD EPYC)."]}